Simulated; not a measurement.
{"reaction": "Rh(CO)3(NO) → Rh(CO)2(NO) + CO", "what": "Loss of CO from tricarbonyl(nitrosyl)rhodium as a neutral molecule, in the gas", "ligands": {"CO": "carbonyl", "NO": "nitrosyl"}, "about": "Each species is calculated as one uncharged molecule in vacuum, in its lowest form found, whatever its form in a real solid, liquid or vapour. Molecules are chosen to fill series, and some have never been made.", "series": ["Loss of CO from M(CO)3(NO) as a neutral molecule, in the gas"], "method": {"program": "The DFT code, in Gaussian basis sets, with all electrons and scalar relativity (X2C).", "structures": "Shapes, conformers and spins were searched with the learned potential OrbMol-v2. The lowest few of each spin were then relaxed in PBE0-D3(BJ), which also gave the harmonic vibrations. That used x2c-TZVPPall on C and H, and the energies' basis on other atoms.", "energies": "Single points on those structures, each with a search for lower electronic states, in x2c-TZVPPall (quadruple zeta from K on) with added diffuse functions, and with no counterpoise correction. Open shells are unrestricted, and so is a singlet where that lowers it. Each species has the spin that is lowest in ωB97M-V, which is the main method. ωB97M(2) is a double hybrid. Its second-order term can fail badly for a partly filled d shell, above all in the first row.", "CCSD(T)": "On restricted Hartree–Fock orbitals, in x2c-TZVPPall, plus MP2's change on going to x2c-QZVPPall with added diffuse functions. Hf to Hg instead have cc-pwCVTZ-PP and cc-pwCVQZ-PP, with core potentials. The valence is correlated, with any shells just under it, and the rest is frozen. It isn't extrapolated to a complete basis.", "thermal_terms": "An ideal gas at 1 bar, of rigid rotors with PBE0-D3(BJ)'s unscaled harmonic vibrations. The entropy of modes under about 100 cm⁻¹ is damped by Grimme's formula. Only one conformer counts, so entropies and free energies of floppy molecules are rough. All the methods share these terms, and the spin–orbit shift.", "charges_and_bond_orders": "Intrinsic charges and spin populations come from the DFT code's own form of intrinsic atomic orbitals, and bond orders are Wiberg–Mayer indices in similar orbitals.", "spin_orbit_coupling": "Its shift is that of self-consistent two-component PBE0, in a triple-zeta basis with spin–orbit core potentials on heavy atoms. A light degenerate radical has its first-order lowering instead, and a free F, Cl or Br atom has its hydride's shift plus that lowering (an atom's from the DFT code's built-in PBE atom)."}, "check_against_measurements": "This reaction counts as unchecked, as the check had too few cases like it. On 25 measured binding enthalpies of neutral ligands (mostly CO on transition metals, and amines and ethers on group 13), ωB97M-V is off by a mean of 13 kJ/mol (12%), and misses the marks that were set beforehand.", "check_of_the_search": "Of 139 random reactions that were searched again, with 2.5 times the effort and other random starts, 0 of 263 species and 2 of 32 saddles came out over 4 kJ/mol lower. The largest fall in a barrier was 41 kJ/mol (13%). The reaction enthalpies moved by a mean of 0.1 kJ/mol (0.04%). That leaves out 1 whose repeat hadn't ended.", "doubts": ["Some of these results are doubtful; see the notes after them."], "products_less_reactants": {"enthalpy_at_298_K_kJ_per_mol": {"ωB97M-V": 80.5, "PBE0-D3(BJ)": 100.2, "r²SCAN-D4": 113.3, "ωB97M(2)": 107.2, "CCSD(T)": 94.9}, "agreement": "The 5 values agree on its sign. They span 33 kJ/mol, or 41% of ωB97M-V's.", "its_parts_kJ_per_mol": {"ωB97M-V electronic energy": 86.7, "spin–orbit shift": 0.0, "PBE0-D3(BJ) zero-point energy": -8.5, "heating to 298 K": 2.4}, "PBE0-D3(BJ)_entropy_at_298_K_J_per_mol_K": 161, "ωB97M-V_Gibbs_energy_at_1_bar_kJ_per_mol": {"298 K": 32, "500 K": -2, "700 K": -35}, "D3(BJ)_dispersion's_part_of_PBE0's_value_kJ_per_mol": 7.1}, "the_broken_bond_in_PBE0-D3(BJ)": {"ligand": "CO", "distances_Å": {"Rh–C": 1.951}, "bond_order": 0.66, "relaxed_force_constant_N_per_m": 179, "ligand's_intrinsic_charge_e": -0.15, "ligand's_Bader_charge_e": -0.1, "electronic_energy_to_part_the_unrelaxed_fragments_kJ_per_mol": 141, "their_relaxation_afterwards_kJ_per_mol": {"the rest": -34, "the ligand": -1}}, "ceilings_on_the_rate": {"method": "A rough ceiling, as no path was searched: the equilibrium constant, times the rate at which the two products would rejoin if every collision of hard spheres 5 Å across did so, and at most kT/h. A barrier to rejoining, a change of spin or the need to line up makes the real rate lower, perhaps by powers of ten. It's the forward rate alone, in the high-pressure limit, so a small molecule at a reactor's pressure can be far slower, and a surface far faster. The rates aren't checked against measurements, and an error of 10 kJ/mol changes one 8-fold at 300 °C. The methods share their entropies, whose error can be tenfold too, and isn't in the spread.", "200 °C": {"log10_of_the_rate_per_s": {"ωB97M-V": 9.6, "PBE0-D3(BJ)": 7.4, "r²SCAN-D4": 5.9, "ωB97M(2)": 6.6, "CCSD(T)": 8.0}, "spread_across_methods_in_powers_of_ten": 3.6, "in_ωB97M-V": {"set_by": "the products' parting", "ΔH_kJ_per_mol": 79, "log10_of_the_prefactor_of_exp(−ΔH/RT)_per_s": 18.3}}, "300 °C": {"log10_of_the_rate_per_s": {"ωB97M-V": 11.1, "PBE0-D3(BJ)": 9.3, "r²SCAN-D4": 8.1, "ωB97M(2)": 8.7, "CCSD(T)": 9.8}, "spread_across_methods_in_powers_of_ten": 3.0, "in_ωB97M-V": {"set_by": "the products' parting", "ΔH_kJ_per_mol": 78, "log10_of_the_prefactor_of_exp(−ΔH/RT)_per_s": 18.2}}, "400 °C": {"log10_of_the_rate_per_s": {"ωB97M-V": 12.2, "PBE0-D3(BJ)": 10.7, "r²SCAN-D4": 9.6, "ωB97M(2)": 10.1, "CCSD(T)": 11.1}, "spread_across_methods_in_powers_of_ten": 2.5, "in_ωB97M-V": {"set_by": "the products' parting", "ΔH_kJ_per_mol": 77, "log10_of_the_prefactor_of_exp(−ΔH/RT)_per_s": 18.2}}}, "species": [{"species": "Rh(CO)3(NO)", "name": "tricarbonyl(nitrosyl)rhodium", "formula": "C3NO4Rh", "spin": "singlet", "starts_relaxed": {"by the learned potential": 16, "by DFT, until clearly higher": 2}, "in_PBE0-D3(BJ)": {"bonds_to_the_centre": [{"ligand": "CO", "count": 3, "distances_Å": {"Rh–C": 1.951}, "bond_order": 0.66, "relaxed_force_constant_N_per_m": 179, "ligand's_intrinsic_charge_e": -0.15}, {"ligand": "NO", "count": 1, "distances_Å": {"Rh–N": 1.781}, "bond_order": 1.11, "relaxed_force_constant_N_per_m": 443, "ligand's_intrinsic_charge_e": -0.22}], "angles_degrees": {"C–Rh–C": [99], "C–Rh–N": [119]}, "centre's_charge_e": {"intrinsic": 0.65, "Bader": 0.57}, "dipole_moment_D": 0.07, "highest_filled_level_eV": -7.19, "orbital_gap_eV": 5.0, "zero_point_energy_kJ_per_mol": 82.4, "entropy_at_298_K_J_per_mol_K": 417, "strongest_harmonic_infrared_bands_[cm⁻¹,km/mol]": [[395, 90], [603, 109], [1929, 1540], [2132, 1882], [2189, 231]], "atoms_Å": "Rh 0.000 0.000 0.000; C -1.302 0.198 -1.440; O -2.057 0.285 -2.280; C -0.913 1.056 1.363; O -1.441 1.648 2.173; C 1.295 1.335 -0.588; O 2.069 2.091 -0.926; N 0.584 -1.630 0.417; O 0.963 -2.677 0.684"}}, {"species": "Rh(CO)2(NO)", "name": "dicarbonyl(nitrosyl)rhodium", "formula": "C2NO3Rh", "spin": "singlet", "starts_relaxed": {"by the learned potential": 16, "by DFT, until clearly higher": 7}, "in_PBE0-D3(BJ)": {"bonds_to_the_centre": [{"ligand": "CO", "count": 2, "distances_Å": {"Rh–C": 1.924}, "bond_order": 0.77, "relaxed_force_constant_N_per_m": 167, "ligand's_intrinsic_charge_e": -0.11}, {"ligand": "NO", "count": 1, "distances_Å": {"Rh–N": 1.767}, "bond_order": 1.19, "relaxed_force_constant_N_per_m": 445, "ligand's_intrinsic_charge_e": -0.15}], "angles_degrees": {"C–Rh–C": [102], "C–Rh–N": [123]}, "centre's_charge_e": {"intrinsic": 0.39, "Bader": 0.5}, "dipole_moment_D": 0.72, "highest_filled_level_eV": -7.01, "orbital_gap_eV": 3.77, "zero_point_energy_kJ_per_mol": 60.5, "entropy_at_298_K_J_per_mol_K": 381, "strongest_harmonic_infrared_bands_[cm⁻¹,km/mol]": [[425, 67], [469, 62], [1908, 1529], [2113, 1219], [2167, 386]], "atoms_Å": "Rh 0.000 0.000 0.000; C -1.467 -0.346 -1.196; O -2.318 -0.401 -1.946; C -0.894 0.646 1.577; O -1.411 1.168 2.443; N 1.573 0.596 -0.541; O 2.369 1.305 -0.962"}}, {"species": "CO", "name": "carbon monoxide", "formula": "CO", "smiles": "[C-]#[O+]", "spin": "singlet"}], "notes_on_the_results": {"doubts": ["CCSD(T) is unsure for Rh(CO)2(NO), whose T1 diagnostic is 0.043."]}, "run_times": ["search over shapes, conformers and spins, with the learned potential OrbMol-v2, 3 runs (2 to 9 atoms): 11 to 29 s each on 4 vCPUs (AMD EPYC, Intel Xeon).", "PBE0-D3(BJ) relaxations and vibrations, in the DFT code, 3 runs (2 to 9 atoms): 6 to 1,160 s each on 4 vCPUs (AMD EPYC).", "single points in four functionals, with PBE0's charges and bond orders, in the DFT code, 3 runs (2 to 9 atoms): 9 to 141 s each on 4 vCPUs (AMD EPYC).", "PBE0 single points without and with spin–orbit coupling, in the DFT code, 3 runs (2 to 9 atoms): 3 to 11 s each on 4 vCPUs (AMD EPYC).", "CCSD(T) in a triple-zeta basis, and MP2 in a quadruple-zeta one, in the DFT code, 2 runs (7 to 9 atoms): 47 to 163 s each on 16 vCPUs (AMD EPYC).", "CCSD(T) in a triple-zeta basis, and MP2 in a quadruple-zeta one, in the DFT code (2 atoms): 3 s on 4 vCPUs (AMD EPYC).", "PBE0-D3(BJ) single points of the two unrelaxed fragments, in the DFT code (7 atoms): 15 s on 4 vCPUs (AMD EPYC)."]}